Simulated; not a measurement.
{"fragment": "Ru(C6H6)(chd)", "formula": "RuC12H14", "covered_by": "CO*, 10 in the cell, or 5.9 a nm²", "abbreviations": {"chd": "1,3-cyclohexadiene, C6H8", "C6H6": "benzene, C6H6"}, "face": "Ru(10-15)", "about": "Part of a network of reactions for the thermal atomic layer deposition of Ru on itself. The slab was cut from the crystal at rev-vdW-DF2's lattice (a = 2.711, c = 4.276 Å), and is 7.2 Å thick, with its lowest 50% of atoms held. It has narrow (0001) terraces, between steps of both close-packed sorts. In rev-vdW-DF2's tests of this slab with Cl, CO and an adatom, a finer k-mesh than the energies' moved an energy of adsorption by up to 0.01 eV (0.6%), a wider cell (where the site was the same) by 0.01 eV (0.6%), and more held layers by 0.13 eV (7.0%), where the percentages are of those energies' mean size.", "method": "Plane-wave PAW DFT in our DFT code. rev-vdW-DF2 made the structures and vibrations, from starts that learned potentials proposed, and r²SCAN+rVV10, optB88-vdW and RPBE are single points on those structures. optB88-vdW is close kin to rev-vdW-DF2, so their agreement shows little. RPBE has no dispersion, so it binds large fragments too weakly, to the slab and to each other. A star marks what is adsorbed. Energies are electronic, with no zero-point energy unless they say so. PET-MAD ran with D3 dispersion. The slab is Ru100, with its lowest 50 atoms held, in a cell of 1.69 nm² by 27.5 Å, with a dipole correction. Its k-mesh is 2×2 shifted for structures and 2×2 shifted for energies, which are extrapolated from a Gaussian smearing of 0.2 eV. Each energy had a search for lower electronic states. rev-vdW-DF2's also tested for a magnet, and the other methods have spin only where it found one. In a bond or a structure the slab's atoms are marked (s) and the layer's (l), and z is from the slab's highest atom under the layer alone. Atoms count as bonded within 1.22 times the sum of their covalent radii plus 0.1 Å, and hollows of different stacking aren't told apart. Wavenumbers are with the slab held still, so by the reduced mass the stretch of a bond to one of its atoms is too low, by up to about half where that atom is much the lighter. The layer is held still too, so the stretch of a heavy atom's bond to one of its light atoms can be several times too low. The layer's copies are spectators, and whatever the equation names is added to them. Every structure has that same count, which stay whole on the slab but are arranged anew, and its energy is taken against the layer alone, as its own search arranged it, which needn't be the lowest way. What is added can squeeze the spectators into the rest of a small cell, which can cost more than on a wide face at this coverage. Only a metal atom that is added, bare or in a complex, may bond to spectators, and not if one of its ligands is their like. Any other bond to one counts as another species, and so as another step. Whether such a layer would form, or last at a process's temperature, isn't tested here.", "the_layer_alone_in_rev-vdW-DF2": {"copies_by_their_bonds": {"C to 2 Ru": 10}}, "known_errors": ["Against 9 binding energies of H, O and small molecules on Ru, Rh and Ir, derived from measurements, the mean absolute error was 0.33 eV (29% of the mean size) in rev-vdW-DF2, 0.49 (43%) in r²SCAN+rVV10, 0.33 (29%) in optB88-vdW and 0.29 (25%) in RPBE. In rev-vdW-DF2, all of them were too strong. RPBE's error is mostly that of NH₃ and two alkanes, which it binds too weakly or not at all. In rev-vdW-DF2, 7 differences between them of over 0.2 eV (0.61 on average) were 25% off, and 100% had the right sign. So rev-vdW-DF2 missed our pass mark (0.2 eV and 25%, with differences under 50% off and 85% right in sign). Trends between faces are barely tested. No measured case had a halogen, a precursor or a large ligand, or was on Mo or a compound.", "In all 26 whole reactions that were checked against tabulated enthalpies (of metal halides, carbonyls and RuO₄), all four methods put the way from the gaseous precursor to the film too far uphill, by a mean 1.6 to 1.9 eV a molecule (47% to 57% of the mean size). Their spread doesn't show this error, and how it's shared among the steps is unknown.", "That check is of clean faces. Among spectators only two values were checked, water's binding among O on Ru and CO's barrier to burning among O on Rh (with 0.44 of a layer, against the measured 0.5), and the mean absolute error was 0.18 eV (20% of the mean size) in rev-vdW-DF2, 0.33 (37%) in r²SCAN+rVV10, 0.18 (21%) in optB88-vdW and 0.27 (30%) in RPBE. These are too few for a pass.", "A lower arrangement may exist. A fragment that is no step's reactant has seldom had such a start.", "Of 161 random states and tops on covered faces, a search twice as long from another seed found one lower by over 0.1 eV for 29 (18%), by 1.12 eV at most, and only a higher one for 25. It found one for 1 of the 2 that had none.", "In 14 random cases with no spin in the narrower cells, VASP's r²SCAN+rVV10 gave the saddles' heights over their two ends within 0.008 eV of this program's on average (1.0% of their mean size), and 0.04 eV at worst."], "search": "The learned potential PET-MAD relaxed 56 starts, and then 48 changes to the lowest. The starts brought the free molecule down onto the layer or into a hole in it, or took its poses from the clean face, so a lower form may lie behind a barrier. Some were set aside, as it broke up (4 starts). Another learned potential relaxed the lowest again. DFT relaxed 5 of the proposed structures.", "reaction": "Ru(C6H6)(chd)(g) → Ru(C6H6)(chd)*", "its_energy_eV": {"covered": {"rev-vdW-DF2": -3.94, "r²SCAN+rVV10": -4.6, "optB88-vdW": -3.84, "RPBE": -0.06, "range": "4.54 eV, 146% of their mean size (0.76 eV without RPBE)", "signs": "agree"}, "clean": {"rev-vdW-DF2": -4.08, "r²SCAN+rVV10": -4.68, "optB88-vdW": -3.79, "RPBE": -1.02}}, "rise_from_the_clean_face_eV": {"rev-vdW-DF2": 0.14, "r²SCAN+rVV10": 0.08, "optB88-vdW": -0.05, "RPBE": 0.96, "range": "1.01 eV, 328% of their mean size (0.19 eV without RPBE)", "signs": "differ"}, "in_rev-vdW-DF2": {"bonded": "Ru to 5 Ru; C to 2 Ru (×2); H to 1 Ru; C to 1 Ru (×4)", "bonded_on_the_clean_face": "Ru to 5 Ru; C to 2 Ru (×2); H to 1 Ru; C to 1 Ru (×4)", "bonds_to_the_slab_Å": {"Ru1–Ru(s)": [2.63, 2.65, 2.7, 2.75, 2.77], "C16–Ru(s)": [2.27, 2.35], "H17–Ru(s)": [1.96], "C18–Ru(s)": [2.22], "C20–Ru(s)": [2.24], "C22–Ru(s)": [2.17], "C24–Ru(s)": [2.37, 2.5], "C26–Ru(s)": [2.23]}, "own_bonds_Å": {"Ru1–C2": 2.22, "Ru1–C4": 2.2, "C2–C4": 1.43, "Ru1–C6": 2.25, "C4–C6": 1.42, "C6–C8": 1.51, "C8–C11": 1.54, "Ru1–C14": 2.32, "C2–C14": 1.42, "C11–C14": 1.51, "C16–C18": 1.44, "C18–C20": 1.47, "C20–C22": 1.43, "C22–C24": 1.43, "Ru1–C26": 2.39, "C16–C26": 1.49, "C24–C26": 1.46, "Ru1–H27": 1.95}, "bader_charge_e": -0.16, "bader_charges_e": {"Ru1": 0.3, "C2": -0.11, "C4": -0.09, "C6": -0.1, "C8": 0.05, "C11": 0.05, "C14": -0.11, "C16": -0.16, "C18": -0.11, "C20": -0.14, "C22": -0.09, "C24": -0.13, "C26": -0.17}, "work_function_eV": {"the_layer_alone": 6.59, "with_it": 5.36}, "wavenumbers_cm-1": "78 82 89 113 134 136 143 165 178 222 242 267 274 280 306 337 399 410 446 526 532 539 548 552 567 762 772 789 791 807 827 833 838 854 857 881 898 907 916 936 973 992 998 1008 1044 1070 1088 1101 1105 1125 1147 1158 1210 1216 1248 1250 1295 1312 1315 1326 1383 1388 1401 1409 1419 1450 1454 2528 2579 2763 2923 2933 2938 2960 2977 2988 3010 3035 3051 3080 3091", "to_the_nearest_spectators_Å": ["H15–O(l) 2.54", "H3–C(l) 2.57", "H17–C(l) 2.58"], "structure_Å": "Ru1 0.00 0.00 0.70; C2 1.29 -1.14 2.10; H3 2.24 -1.58 1.77; C4 0.06 -1.84 1.91; H5 0.04 -2.83 1.45; C6 -1.10 -1.13 2.31; H7 -2.07 -1.55 2.02; C8 -1.12 -0.33 3.60; H9 -1.31 -1.04 4.42; H10 -1.97 0.36 3.60; C11 0.22 0.41 3.81; H12 0.70 0.08 4.75; H13 0.06 1.49 3.93; C14 1.19 0.15 2.69; H15 2.10 0.76 2.70; C16 -2.06 2.64 0.61; H17 -2.85 1.89 0.94; C18 -2.53 4.00 0.73; H19 -3.61 4.14 0.99; C20 -1.64 5.03 1.29; H21 -2.13 5.94 1.67; C22 -0.41 4.63 1.90; H23 0.12 5.31 2.57; C24 0.09 3.29 1.74; H25 0.94 3.01 2.36; C26 -0.72 2.24 1.13; H27 -0.86 1.34 1.82; Ru(s) -0.76 1.24 -1.63; Ru(s) 0.55 -1.15 -1.60; Ru(s) -2.06 -0.98 -0.87; Ru(s) 1.08 2.31 -0.18; Ru(s) 2.46 -0.07 -0.27; Ru(s) -2.07 3.65 -1.42; Ru(s) -3.35 1.37 -0.89; Ru(s) 0.01 4.85 -0.22; O(l) 3.96 2.39 2.12; C(l) 4.11 -3.32 1.43; C(l) -4.93 0.48 1.50"}, "doubts": ["Some of these results are doubtful; see the notes after them."], "notes_on_the_results": {"doubts": ["Ru(C6H6)(chd)* has a ring that lies on the surface, and holds its Ru by only one carbon, so it's well on the way to splitting.", "Ru(C6H6)(chd)* on the clean face has a ring that lies on the slab, and holds its Ru by only one carbon, so it's well on the way to splitting.", "In rev-vdW-DF2 2 of 4 starts of Ru(C6H6)(chd)* on the clean face didn't stay as they were. The lowest of those became Ru(chd)* + C6H6*, 0.92 eV below the given state, which may be short-lived."]}, "run_times": ["a search for a fragment's layers with the learned potential PET-MAD (170 atoms): 7,143 s on 16 vCPUs (AMD EPYC).", "anneals by molecular dynamics, and relaxations with a learned potential, and not DFT (120 atoms): 60 s on one shared H100.", "relaxations with a learned potential, and not DFT, 2 runs (120 to 147 atoms): 2 to 3 s each on one shared H100.", "rev-vdW-DF2 relaxation of a slab in our DFT code, 9 runs (120 to 147 atoms): 551 to 2,367 s each on 16 vCPUs (AMD EPYC, Intel Xeon).", "rev-vdW-DF2 single point on a slab in our DFT code, with a search for lower electronic states, 7 runs (120 to 147 atoms): 62 to 3,082 s each on 16 vCPUs (AMD EPYC, Intel Xeon).", "a search for a fragment's poses with the learned potential PET-MAD (127 atoms): 1,795 s on 16 vCPUs (AMD EPYC).", "a search for a fragment's poses among spectators with the learned potential PET-MAD (147 atoms): 2,793 s on 16 vCPUs (AMD EPYC).", "r²SCAN+rVV10 single point on a slab in our DFT code, with a search for lower electronic states, 4 runs (120 to 147 atoms): 340 to 9,171 s each on 16 vCPUs (AMD EPYC, Intel Xeon).", "optB88-vdW single point on a slab in our DFT code, with a search for lower electronic states, 4 runs (120 to 147 atoms): 140 to 1,358 s each on 16 vCPUs (Intel Xeon).", "RPBE single point on a slab in our DFT code, with a search for lower electronic states, 4 runs (120 to 147 atoms): 72 to 652 s each on 16 vCPUs (AMD EPYC, Intel Xeon).", "rev-vdW-DF2 force constants of an adsorbate by finite differences in our DFT code, 5 runs (147 atoms): 1,854 to 3,302 s each on 16 vCPUs (AMD EPYC, Intel Xeon).", "rev-vdW-DF2 relaxation with a molecule's height held in our DFT code, with the learned potential PET-MAD choosing the steps, 2 runs (147 atoms): 1,414 to 2,463 s each on 16 vCPUs (AMD EPYC, Intel Xeon)."]}